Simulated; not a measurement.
{"formula": "C36H24N6O8S4Zn2", "space_group": "P-1", "property": "relaxed structure and formation energy", "method": {"name": "r²SCAN+rVV10", "program": "dft", "known_error": "On molecular and organic crystals with hydrogen in our tests, none with a Hubbard U, it put 14 formation energies 0.1 eV per atom below their measured enthalpies, and made volumes 5% too small, on average. Its competing phases and elements may have used any of our builds. Put on one zero, their energies agreed within 0.13 meV per atom in nine of ten, but about one magnetic run in fifty ended in another state."}, "notes": ["The hull is built from a list of measured and predicted phases of these elements, in the same method. Most of those were relaxed by a learned potential and then loosely by DFT, which in a few left the potential's cell as it was.", "The formation energy leaves out zero-point energy, which matters with so much hydrogen.", "An organic compound can lie far above the hull and still keep, since its bonds change only over high barriers.", "The groups are judged by their atoms' distances, and leave out bonds to metals.", "A label such as N1 counts that element's sites, in the structure's order.", "The formation energy is relative to N₂ molecules, H₂ molecules, hcp Zn, graphite, O₂ molecules and orthorhombic S₈.", "Our list of phases has no other structure of this formula, so none was compared.", "The gap in r²SCAN+rVV10 is typically 20 to 30% too narrow, by our tests."], "values": {"formation_energy_eV_per_atom": -0.203, "energy_above_hull_meV_per_atom": 241, "cohesive_energy_eV_per_atom": 5.21, "band_gap_eV": 3.07, "gap_is_direct": true, "least_direct_gap_eV": 3.07, "density_g_per_cm3": 1.72, "volume_Å3_per_atom": 11.19, "magnetic_order": "none", "covalent_groups_of_non_metals_per_formula_unit": {"C12H6N2O4S2": 2, "C12H12N2": 1}, "dimensions_of_bonding": 2, "is_polar": false, "nearest_neighbours_Å": {"H–C": 1.08, "C–O": 1.26, "N–C": 1.33, "C–C": 1.38, "C–S": 1.77, "N–Zn": 2.02}, "neighbours": {"N1 and N3": "2 C at 1.33 Å (117° apart)", "N2": "2 C at 1.34 Å (119° apart) and 1 Zn at 2.02 Å", "H1, H2, H3, H4, H5, H6, H7, H8, H9, H10, H11 and H12": "1 C at 1.08 to 1.10 Å", "Zn": "1 N at 2.02 Å and 5 O (4 at 2.02 to 2.11 and 1 at 2.67 Å)", "C1, C2, C9, C10, C11 and C14": "1 H at 1.08 to 1.09 Å and 2 C at 1.38 to 1.40 Å (C–C–C 118 to 120°)", "C3": "2 H at 1.09 and 1.10 Å (108° apart) and 2 C at 1.50 and 1.54 Å (C–C–C 111°)", "C4, C7 and C15": "3 C at 1.39 to 1.50 Å", "C5 and C12": "1 N at 1.33 Å, 1 C at 1.40 Å (N–C–C 124°) and 1 S at 1.77 to 1.78 Å", "C6, C8, C16 and C17": "1 H at 1.08 to 1.09 Å, 1 N at 1.33 to 1.34 Å and 1 C at 1.38 to 1.39 Å (N–C–C 122 to 124°)", "C13 and C18": "2 O at 1.26 to 1.27 Å (125 to 126° apart) and 1 C at 1.49 Å", "O1, O2 and O3": "1 C at 1.26 to 1.27 Å and 1 Zn at 2.02 to 2.06 Å (C–O–Zn 105 to 128°)", "O4": "1 C at 1.26 Å and 2 Zn at 2.11 and 2.67 Å", "S1 and S2": "1 C at 1.77 to 1.78 Å and 1 S at 2.01 Å (C–S–S 104°)"}, "shortest_distances_of_other_pairs_Å": {"Zn–C": 2.67, "Zn–Zn": 2.9}, "lowest_mixture_of_other_formulas": [{"formula": "C", "share_of_atoms": 0.438}, {"formula": "(NH4)2SO4", "space_group": "Pna2_1", "share_of_atoms": 0.234, "formation_energy_eV_per_atom": -0.92, "structure_is_from": "the Materials Project"}, {"formula": "(NH4)2CO3·H2O", "space_group": "Pnma", "share_of_atoms": 0.106, "formation_energy_eV_per_atom": -0.855, "structure_is_from": "OQMD"}, {"formula": "(NH4)2S", "space_group": "Fm-3m", "share_of_atoms": 0.103, "formation_energy_eV_per_atom": -0.377, "structure_is_from": "OQMD"}, {"formula": "NH4CH2O2N", "space_group": "Ibam", "share_of_atoms": 0.069, "formation_energy_eV_per_atom": -0.731, "structure_is_from": "the Materials Project"}, {"formula": "ZnS", "space_group": "F-43m", "share_of_atoms": 0.05, "formation_energy_eV_per_atom": -0.973, "structure_is_from": "the Materials Project"}], "energy_above_that_mixture_meV_per_atom": 241}, "structure": {"cell": {"a": 7.982, "b": 10.317, "c": 12.02, "alpha": 68.58, "beta": 76.69, "gamma": 82.31}, "sites": [["N", "2i", -0.0031, 0.4027, 0.2179], ["N", "2i", 0.275, 0.964, 0.8079], ["N", "2i", 0.3251, 0.6217, 0.5181], ["H", "2i", 0.0296, 0.1557, 0.4517], ["H", "2i", 0.0461, 0.7519, 0.0225], ["H", "2i", 0.0591, 0.8689, 0.3207], ["H", "2i", 0.0615, 0.0776, 0.8647], ["H", "2i", 0.1755, 0.027, 0.4131], ["H", "2i", 0.1391, 0.3761, 0.4708], ["H", "2i", 0.1849, 0.5487, 0.2592], ["H", "2i", 0.2382, 0.3022, 0.2184], ["H", "2i", 0.2811, 0.5972, 0.9559], ["H", "2i", 0.3714, 0.8899, 0.5501], ["H", "2i", 0.4194, 0.804, 0.3864], ["H", "2i", 0.4781, 0.8513, 0.7396], ["Zn", "2i", 0.3867, 0.9515, 0.9465], ["C", "2i", 0.0339, 0.7088, 0.9552], ["C", "2i", 0.0601, 0.0678, 0.6889], ["C", "2i", 0.076, 0.0463, 0.4857], ["C", "2i", 0.1152, 0.2623, 0.0938], ["C", "2i", 0.1425, 0.5698, 0.8312], ["C", "2i", 0.1265, 0.0391, 0.7923], ["C", "2i", 0.1479, 1.0172, 0.5974], ["C", "2i", 0.1236, 0.3218, 0.1791], ["C", "2i", 0.1648, 0.6228, 0.9183], ["C", "2i", 0.2004, 0.4725, 0.4485], ["C", "2i", 0.2268, 0.568, 0.331], ["C", "2i", 0.2526, 0.5046, 0.5385], ["C", "2i", 0.2599, 0.1697, 0.0575], ["C", "2i", 0.2999, 0.9356, 0.6163], ["C", "2i", 0.3087, 0.6895, 0.3068], ["C", "2i", 0.3595, 0.9126, 0.7216], ["C", "2i", 0.355, 0.7102, 0.4037], ["C", "2i", 0.3516, 0.7951, 0.1825], ["O", "2i", 0.2267, 0.0931, 0.0048], ["O", "2i", 0.2829, 0.7911, 0.0989], ["O", "2i", 0.4033, 0.1738, 0.0832], ["O", "2i", 0.4556, 0.884, 0.1687], ["S", "2i", 0.2179, 0.3784, 0.6879], ["S", "2i", 0.3149, 0.46, 0.7868]], "relaxed_in": "r²SCAN+rVV10", "before_relaxation": {"source": "a measured one from the Crystallography Open Database", "space_group": "P-1", "cell": {"a": 8.33, "b": 10.652, "c": 12.045, "alpha": 69.42, "beta": 76.87, "gamma": 79.9}, "sites": [["N", "2i", 0.0129, 0.4046, 0.2216], ["N", "2i", 0.2768, 0.9645, 0.8063], ["N", "2i", 0.3237, 0.6234, 0.5124], ["H", "2i", 0.0287, 0.136, 0.4643], ["H", "2i", 0.037, 0.7416, 0.0039], ["H", "2i", 0.0563, 0.9037, 0.3066], ["H", "2i", 0.0731, 0.0707, 0.8528], ["H", "2i", 0.1564, 0.0237, 0.4266], ["H", "2i", 0.1608, 0.4195, 0.4385], ["H", "2i", 0.2085, 0.5766, 0.251], ["H", "2i", 0.2331, 0.2992, 0.2113], ["H", "2i", 0.2481, 0.5963, 0.9422], ["H", "2i", 0.3337, 0.8724, 0.5733], ["H", "2i", 0.4174, 0.7833, 0.387], ["H", "2i", 0.4356, 0.8402, 0.7413], ["Zn", "2i", 0.3895, 0.958, 0.9413], ["C", "2i", 0.0245, 0.7039, 0.9479], ["C", "2i", 0.049, 0.05, 0.6965], ["C", "2i", 0.068, 0.041, 0.4892], ["C", "2i", 0.1228, 0.2643, 0.0973], ["C", "2i", 0.1266, 0.566, 0.8254], ["C", "2i", 0.1281, 0.0326, 0.794], ["C", "2i", 0.129, 0.999, 0.6071], ["C", "2i", 0.1353, 0.3201, 0.1806], ["C", "2i", 0.1503, 0.6187, 0.9113], ["C", "2i", 0.211, 0.4959, 0.4266], ["C", "2i", 0.2408, 0.588, 0.3156], ["C", "2i", 0.2548, 0.5163, 0.523], ["C", "2i", 0.261, 0.1676, 0.0595], ["C", "2i", 0.278, 0.916, 0.6278], ["C", "2i", 0.3213, 0.7013, 0.2978], ["C", "2i", 0.341, 0.9, 0.7276], ["C", "2i", 0.361, 0.711, 0.3975], ["C", "2i", 0.3651, 0.8052, 0.1754], ["O", "2i", 0.2304, 0.097, 0.003], ["O", "2i", 0.299, 0.8057, 0.0908], ["O", "2i", 0.4014, 0.1649, 0.0878], ["O", "2i", 0.4637, 0.8823, 0.1691], ["S", "2i", 0.2105, 0.3905, 0.6669], ["S", "2i", 0.2952, 0.4556, 0.7803]]}}, "measured": ["Measured at an unlisted temperature: a = 8.330 Å, b = 10.652 Å, c = 12.045 Å, α = 69.42°, β = 76.87° and γ = 79.90° (Zhang et al., Crystal Growth & Design, 2011; COD 4500330). The relaxed volume is 7.6% smaller. In the measured cell, the relaxed fractional coordinates put the farthest atom 0.52 Å from its measured place."], "notes_on_the_results": {"notes": ["DFT reaches this structure both by itself and after a learned potential has taken the relaxation's first steps. No distortion of lower symmetry was looked for, except any that an order of spins or orbitals brings, so the crystal may be unstable against one.", "Its volume ends 8% smaller than in the measured structure from which it began. The calculation leaves out thermal and zero-point expansion.", "Through its 1 N and 5 O, Zn shares an edge with 1 Zn. That count leaves out C and S.", "The strongest bonds, judged by their lengths, form layers, and the shortest contact between those is N–H at 2.50 Å. Between atoms other than H it is C–C at 3.21 Å.", "No moments survive from a start with parallel spins.", "The band gap is direct, at the zone-boundary point k = (0, 0, 0.5). The valence bands are as high at the zone-boundary point k = (0, 0.5, 0), to within 0.01 eV. Here k is in the reciprocal axes of the conventional cell."]}, "run_times": {"relaxation_and_ground_state": ["The learned potential PET-MAD, first guess at the structure, which DFT may not use (80 atoms): 59 s on 4 vCPUs (AMD EPYC).", "r²SCAN+rVV10 single point, 2 runs (80 atoms, 12 k-points, spin-polarised): 19 to 20 s each on 16 vCPUs (AMD EPYC).", "r²SCAN+rVV10 relaxation, 5 runs (80 atoms): from 24 s (12 k-points, 5 steps) to 49 s (12 k-points, 13 steps) on 16 vCPUs (AMD EPYC), summing to 2.6 min.", "r²SCAN+rVV10 single point with band energies, 2 runs (80 atoms, 12 k-points): 36 s (bands at 47 k-points) and 54 s (bands at 75 k-points) on 16 vCPUs (AMD EPYC).", "Together these used 80 vCPU-minutes."]}}